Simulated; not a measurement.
{"formula": "MgCdSi2P4", "space_group": "I-4", "property": "piezoelectric response", "method": {"name": "r²SCAN, from the Berry phases and stresses of strained cells, the Born charges and the vibrations at Γ, at 0 K", "program": "dft", "known_error": "In our tests of r²SCAN on three crystals like wurtzite, d₃₃ was 2 to 20% from the measured one, and a soft crystal's coefficients, or those whose electrons' and atoms' parts largely cancel, can be much further off."}, "notes": ["The coefficients are the independent ones of one domain, in Voigt's notation, with x along a and y in the plane of a and b. e is for a held strain, and d for a free crystal.", "The remaining notes are on the crystal's structure and ground state.", "The gap in r²SCAN is typically 20 to 30% too narrow, by our tests."], "caution": "Some of these results are doubtful; see the notes after them.", "structure": {"cell": {"a": 5.703, "c": 10.351}, "sites": [["Mg", "2a", 0, 0, 0], ["Cd", "2c", 0, 0.5, 0.25], ["Si", "2b", 0, 0, 0.5], ["Si", "2d", 0, 0.5, 0.75], ["P", "8g", 0.2057, 0.253, 0.6232]], "relaxed_in": "r²SCAN", "starting_structure": "a calculated one from the Open Quantum Materials Database"}, "values": {"largest_longitudinal_e_C_per_m2": 0.18, "largest_longitudinal_d_pC_per_N": 1.7, "largest_shear_d_pC_per_N": 3.3, "size_of_hydrostatic_d_pC_per_N": 0.0, "largest_longitudinal_g_mV_m_per_N": 17.3, "largest_thickness_coupling_k2_percent": 0.2, "largest_shear_thickness_coupling_k2_percent": 0.5, "largest_clamped_film_e31f_C_per_m2": 0.16, "largest_harvesting_figure_GPa": 0.3, "e_C_per_m2": {"e14": 0.16, "e15": 0.03, "e31": 0.06, "e36": 0.13}, "d_pC_per_N": {"d14": 2.8, "d15": 0.6, "d31": 0.9, "d36": 2.7}, "elastic_constants_GPa": {"C11": 127, "C12": 57.1, "C13": 66.5, "C33": 100, "C44": 56.3, "C66": 49.2, "C16": -0.8}}, "ground_state": {"method": "r²SCAN", "program": "dft", "energy_above_hull_meV_per_atom": 0, "magnetic_order": "none"}, "notes_on_the_results": {"notes": ["The longitudinal e is largest in size along (x, y, z) = (0.65, 0.49, 0.58), at +0.18 C/m². Of that, −0.64 comes from the electrons with the atoms held, and +0.82 from the atoms' shifts.", "A plate's most nearly longitudinal thickness vibration has a coupling k² of up to 0.2%, with the plate's normal along (x, y, z) = (0.66, 0.48, 0.58). Along it, the static permittivity with the cell held is 11.0, and the stiffness against stretching is 153 GPa. A shear thickness vibration's k² is up to 0.5%, with the normal along (x, y, z) = (0.78, 0.63, 0.00).", "In a film that its substrate holds in the plane, the transverse coefficient e₃₁,f, which is the charge on its faces for a stretch in the plane, is up to 0.16 C/m² in size, with the film's normal along (x, y, z) = (0.69, 0.42, 0.59). The harvesting figure e₃₁,f²/ε is up to 0.3 GPa, with the normal along (x, y, z) = (0.69, 0.42, 0.59), where the film's relative permittivity is 11.1.", "In size, the largest longitudinal d is 1.7 pC/N, along (x, y, z) = (0.67, 0.47, 0.58). The largest voltage coefficient g of a plate with electrodes on its faces, which is d over the free crystal's permittivity, both along its normal, is 17.3 mV m/N, along (x, y, z) = (0.67, 0.47, 0.58). The largest shear coefficient of any cut is 3.3 pC/N in size, with the field along c, and the shear in the plane normal to the field. The crystal isn't polar, so an equal pressure on all sides gives no polarisation.", "The electrons' and the atoms' parts largely cancel, so e and the figures that follow from it are rough."]}, "run_times": {"this_property": ["r²SCAN DFPT Γ-point phonons, permittivity and Born charges with their ground state (8 atoms, 5×5×5 k-mesh, 6×6×6 k-mesh for the field's response in a reduced basis): 3.0 min on 16 vCPUs (Intel Xeon).", "r²SCAN single point with Berry-phase polarisation, 5 runs (8 atoms, 6×6×6 k-mesh): 24 to 61 s each on 4 vCPUs, summing to 3.8 min.", "Together these used 64 vCPU-minutes."]}}